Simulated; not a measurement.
{"subject": "AlSb with Be on 6.25% of the Al sites (1.1×10²¹ cm⁻³)", "series": ["Dopants on 6.25% of the Al sites of AlSb (1.1×10²¹ cm⁻³)", "Be on Al in AlSb"], "host": {"name": "AlSb", "space_group": "F-43m", "conventional_vectors_ang": {"a": [6.158, 0.0, 0.0], "b": [0.0, 0.0, 6.158], "c": [0.0, -6.158, 0.0]}, "about": "Its lattice was relaxed beforehand in our DFT code, with r²SCAN+rVV10.", "conduction_edge_at": "0.88 of the way from Γ to X", "valence_edge_at": "Γ"}, "cell": {"about": "One neutral dopant in a periodic cell with the undoped lattice, so the dopants form an ordered array, all of them substitutional, with no pairs, clusters or compensating defects. It doesn't show whether so much can be dissolved, or how much of it would be active in a real sample. In particular, one neutral dopant can't form a negative DX centre by taking another's electron.", "formula": "Al15Sb16Be", "nearest_dopants_apart_ang": 10.7, "vectors_ang": [[-6.158, 6.158, 6.158], [6.158, -6.158, 6.158], [6.158, 6.158, -6.158]]}, "structure": {"method": "r²SCAN in VASP 6.6.1 (our patched build), on a k-mesh of 3×3×3, through Γ, with our own optimiser. PBEsol first relaxed 6 starts with no symmetry in a cell of 64 atoms: the dopant on its site, with its neighbours moved out or in, with a bond broken in either of two ways, and shaken. r²SCAN then relaxed the lowest few there, each with the symmetry that it nearly had, and the best once more with no symmetry and a bond stretched. The lowest, and up to three others that might be lower at this concentration, were then relaxed in this cell. A form with less symmetry is taken only if it's lower by about 0.03 eV. In r²SCAN, a dopant whose valence differs from the replaced atom's began with a moment, and unless one is given lost it, or was lower without it. A hybrid's own relaxation, which wasn't run, might trap a carrier that this leaves free.", "site": "Al site, beside 4 Sb", "point_group": "-43m", "keeps_the_site's_symmetry": true, "dopant's_move_ang": 0.0, "bonds_ang": ["Sb 2.494", "Sb 2.494", "Sb 2.494", "Sb 2.494"], "the_replaced_atom's_bonds_ang": ["Sb 2.667", "Sb 2.667", "Sb 2.667", "Sb 2.667"], "atoms_near_the_dopant_ang": ["Be 0.000 0.000 0.000", "Sb 1.440 -1.440 -1.440", "Sb -1.440 -1.440 1.440", "Sb -1.440 1.440 -1.440", "Sb 1.440 1.440 1.440"]}, "lattice_strain": {"method": "r²SCAN in VASP 6.6.1 (our patched build): the doped cell's stress, less the undoped cell's and corrected for the plane waves' cutoff and the forces left on its atoms, over the host's stiffness. This is the strain that would free the cell, to first order, averaged over the dopant's orientations. It includes the free carriers' own effect. The bands below are at the undoped lattice, and the gap's further change is the undoped host's under this strain, in r²SCAN.", "known_error": "Against measured lattices, for 17 dopants in Si, Ge, diamond, GaAs, GaSb and two oxides, the median error in the strain over the dopants' density was 0.25 Å³, or 9%, with every sign right, which passed our check. In those oxides, Nb's in SrTiO₃ was 1% too large, and Sn's in In₂O₃ 37% too small. It has no layered host.", "mean_linear_strain_percent": -0.536, "linear_strain_over_the_dopants'_density_ang3": -5.0, "gap's_further_change_eV": -0.022}, "bands": {"method": "Each method is a self-consistent run in VASP 6.6.1 (our patched build) on the structure above, with a Gaussian smearing of 0.08 eV and no spin–orbit coupling. Our own script unfolds its orbitals by projecting them on the host's Bloch states. A doped cell's band edge is where most of the weight of the host's edge state has gone, so the dopant's own states may lie in the gap beyond it. Where the dopant splits degenerate states, an edge or valley is the mean of those that fold onto one k-point of the cell. Changes are from the same cell with no dopant, and an edge's own shift is against the mean potential at the cores of the host's atoms beyond the dopant's neighbours. A share on an atom is that of the weight within all the atoms' spheres. Carriers count as free where over half of their orbital (or 35%, if that gives a whole number of them) lies on the host's few states nearest the edge, or nearly all on its nearest dozen, and the edge itself holds some. Two filled orbitals that share one such state evenly count as one. The plane waves reach 330 eV, with the PAW files Al_GW, Be_GW and Sb_GW. The undoped host's Fermi surface for that many carriers comes from fine k-meshes of its primitive cell, in the same method, at 0 K, and gives the rigid bands' values. The unfolded band's shift and slope at 4 pairs of k-points then give the values with the dopant, and those with the same carriers in a uniform background in its place. Those points lie away from the array's Bragg planes, on HSE06's surface for the nearest of 0.5, 1, 2 or 3 carriers in the cell. An ordered array also slows an orbital just by mixing in the host's states that it folds nearby, as a random alloy wouldn't. So the slope is divided by that which the same mixture of up to 14 of the nearest would have in the rigid bands. The Fermi level and the edges keep the array's repulsion between those states, except among nearly level ones, whose mean is taken. The optical mass is ne²/ε₀ωp², with ωp unscreened, so a measured plasma edge lies lower by about √ε∞. It has no enhancement by phonons. None of these functionals has the carriers' dynamical screening, which narrows a real doped crystal's gap, and only the hybrid has part of their exchange. The array folds host states near the valence edge onto each other, and the dopant's self-consistent potential mixes them. The scattering potential is the root-mean-square matrix element between those that first become nearly level, about 0.22 eV from the edge and 0.72 Å⁻¹ apart, times the cell's volume. Where a second band is nearly level at the same wavevector, the mean includes the element with it too, which may be zero by symmetry. In the Born approximation the rate of scattering between them goes as its square. It isn't a mobility, and says nothing of scattering between other states. It's left out where the dopant mixes them strongly with further levels.", "known_error": "The masses missed our check against measured plasma energies: for 10 pairs of host and dopant, HSE06's median error was 32%, and the meta-GGAs' 19 to 34%. In HSE06, Mo in In₂O₃ got no mass, and counts as a miss. P in Ge was within 1%, Sn in In₂O₃ about 10% too light, C in GaAs 45% too heavy, and Nb in SrTiO₃ 65% too light. Two labs' masses for Al in ZnO themselves differ by a factor of 1.8. The rise of the absorption edge, or of the Fermi level over the valence edge, missed our check: for 10 donors in oxides and GaN, HSE06's was always above the measured one, by a median of 0.24 eV, or 82%, and the meta-GGAs' by 0.23 to 0.29 eV. It had the right order in 39 of the 41 pairs of one lab's samples that differ by over 0.05 eV. The gap's narrowing by carriers missed our check: for Si in β-Ga₂O₃ and Zn in GaAs, HSE06 gave only about 12% of that inferred from measurements, and the meta-GGAs about 5%. In our tests on F in ZnO and Al in Si, a cutoff of 620 eV with finer grids moved the meta-GGAs' change of gap, Fermi level and mass by at most 1%. For Al in 54 atoms of Si, a finer k-mesh moved HSE06's by 3%, 1% and under 1%. The array's shape matters. For 147 dopants in two shapes of cell, scaled to one concentration, r²SCAN's change of gap differed by a median of 0.012 eV (28% of it), and for one in ten by over 0.04 eV, or more than its own size. Between two shapes of cell, for 120 donors and acceptors in r²SCAN, the dopant's effect on the Fermi level differed by a median of 0.006 eV (2% of its depth), and for one in ten by over 0.04 eV (9%). Its effect on the mass differed by under 4% of the mass for nine in ten.", "HSE06, a screened hybrid": {"k_mesh": "2×2×2, shifted off Γ", "spin": "It was run without spin.", "outcome": "Each dopant gives 1 free hole to the host's valence band, or 1.1×10²¹ cm⁻³.", "undoped_gap_eV": 1.738, "gap_change_eV": -0.053, "conduction_edge": {"shift_eV": 0.091, "weight_kept_percent": 99, "on_the_dopant_percent": 1.3}, "valence_edge": {"shift_eV": 0.143, "weight_kept_percent": 99, "on_the_dopant_percent": 1.2}, "next_valleys": [{"band": "conduction", "at": "L", "from_the_edge_when_undoped_eV": 0.191, "change_eV": -0.003}, {"band": "conduction", "at": "Γ", "from_the_edge_when_undoped_eV": 0.524, "change_eV": -0.008}], "free_holes": {"with_the_dopant": {"fermi_level_below_the_valence_edge_eV": 0.28, "fermi_level_below_the_conduction_edge_eV": 1.966, "optical_mass_in_electron_masses": 0.426, "unscreened_plasma_energy_eV": 1.86}, "undoped_in_a_uniform_background": {"gap_change_eV": 0.01, "fermi_level_below_the_valence_edge_eV": 0.28, "optical_mass_in_electron_masses": 0.431, "unscreened_plasma_energy_eV": 1.85}, "undoped_with_rigid_bands": {"fermi_level_below_the_valence_edge_eV": 0.277, "optical_mass_in_electron_masses": 0.431, "unscreened_plasma_energy_eV": 1.85, "states_at_the_fermi_level_per_eV_cm3": 6.1e+21}}, "band_at_the_fermi_surface": {"slope_over_the_undoped_band's": 1.01, "at_each_pair_of_k_points": [1.02, 1.01, 1.01, 1.01], "with_only_the_seven_nearest_put_down_to_the_array": 1.01, "with_the_array's_own_slowing": 1.0, "weight_kept_percent": 97, "on_the_dopant_percent": 1.6, "mostly_in_its_shell": "p", "on_the_replaced_atom_when_undoped_percent": 0.9}, "scattering_potential_for_holes_eV_ang3": 36.0}, "r²SCAN, a meta-GGA": {"k_mesh": "6×6×6, shifted off Γ", "spin": "It was run without spin.", "outcome": "Each dopant gives 1 free hole to the host's valence band, or 1.1×10²¹ cm⁻³.", "undoped_gap_eV": 1.469, "gap_change_eV": -0.027, "conduction_edge": {"shift_eV": 0.099, "weight_kept_percent": 99, "on_the_dopant_percent": 1.3}, "valence_edge": {"shift_eV": 0.126, "weight_kept_percent": 99, "on_the_dopant_percent": 1.2}, "next_valleys": [{"band": "conduction", "at": "L", "from_the_edge_when_undoped_eV": 0.229, "change_eV": -0.006}, {"band": "conduction", "at": "Γ", "from_the_edge_when_undoped_eV": 0.626, "change_eV": -0.018}], "free_holes": {"with_the_dopant": {"fermi_level_below_the_valence_edge_eV": 0.271, "fermi_level_below_the_conduction_edge_eV": 1.713, "optical_mass_in_electron_masses": 0.434, "unscreened_plasma_energy_eV": 1.84}, "undoped_in_a_uniform_background": {"gap_change_eV": 0.034, "fermi_level_below_the_valence_edge_eV": 0.271, "optical_mass_in_electron_masses": 0.44, "unscreened_plasma_energy_eV": 1.83}, "undoped_with_rigid_bands": {"fermi_level_below_the_valence_edge_eV": 0.272, "optical_mass_in_electron_masses": 0.437, "unscreened_plasma_energy_eV": 1.84, "states_at_the_fermi_level_per_eV_cm3": 6.2e+21}, "rigid_bands'_change_with_spin_orbit_coupling": {"fermi_level's_depth_eV": 0.159, "optical_mass_percent": 29}}, "band_at_the_fermi_surface": {"slope_over_the_undoped_band's": 1.01, "at_each_pair_of_k_points": [1.01, 1.01, 1.01, 1.01], "with_only_the_seven_nearest_put_down_to_the_array": 1.01, "with_the_array's_own_slowing": 0.99, "weight_kept_percent": 96, "on_the_dopant_percent": 1.6, "mostly_in_its_shell": "p", "on_the_replaced_atom_when_undoped_percent": 0.9}, "scattering_potential_for_holes_eV_ang3": 37.0}, "TASK, a meta-GGA made for band gaps": {"k_mesh": "6×6×6, shifted off Γ", "spin": "It was run without spin.", "outcome": "Each dopant gives 1 free hole to the host's valence band, or 1.1×10²¹ cm⁻³.", "undoped_gap_eV": 2.083, "gap_change_eV": -0.038, "conduction_edge": {"shift_eV": 0.107, "weight_kept_percent": 100, "on_the_dopant_percent": 1.3}, "valence_edge": {"shift_eV": 0.144, "weight_kept_percent": 99, "on_the_dopant_percent": 1.0}, "next_valleys": [{"band": "conduction", "at": "L", "from_the_edge_when_undoped_eV": 0.373, "change_eV": -0.015}, {"band": "conduction", "at": "Γ", "from_the_edge_when_undoped_eV": 0.956, "change_eV": -0.038}], "free_holes": {"with_the_dopant": {"fermi_level_below_the_valence_edge_eV": 0.281, "fermi_level_below_the_conduction_edge_eV": 2.326, "optical_mass_in_electron_masses": 0.425, "unscreened_plasma_energy_eV": 1.86}, "undoped_in_a_uniform_background": {"gap_change_eV": 0.039, "fermi_level_below_the_valence_edge_eV": 0.283, "optical_mass_in_electron_masses": 0.432, "unscreened_plasma_energy_eV": 1.85}, "undoped_with_rigid_bands": {"fermi_level_below_the_valence_edge_eV": 0.283, "optical_mass_in_electron_masses": 0.43, "unscreened_plasma_energy_eV": 1.85, "states_at_the_fermi_level_per_eV_cm3": 5.9e+21}}, "band_at_the_fermi_surface": {"slope_over_the_undoped_band's": 1.01, "at_each_pair_of_k_points": [1.01, 1.01, 1.01, 1.01], "with_only_the_seven_nearest_put_down_to_the_array": 1.01, "with_the_array's_own_slowing": 0.99, "weight_kept_percent": 95, "on_the_dopant_percent": 1.5, "mostly_in_its_shell": "p", "on_the_replaced_atom_when_undoped_percent": 0.8}, "scattering_potential_for_holes_eV_ang3": 45.0}, "LAK, a meta-GGA made for gaps and bonding": {"k_mesh": "6×6×6, shifted off Γ", "spin": "It was run without spin.", "outcome": "Each dopant gives 1 free hole to the host's valence band, or 1.1×10²¹ cm⁻³.", "undoped_gap_eV": 1.645, "gap_change_eV": -0.034, "conduction_edge": {"shift_eV": 0.1, "weight_kept_percent": 99, "on_the_dopant_percent": 1.2}, "valence_edge": {"shift_eV": 0.134, "weight_kept_percent": 99, "on_the_dopant_percent": 1.3}, "next_valleys": [{"band": "conduction", "at": "L", "from_the_edge_when_undoped_eV": 0.216, "change_eV": -0.008}, {"band": "conduction", "at": "Γ", "from_the_edge_when_undoped_eV": 0.706, "change_eV": -0.027}], "free_holes": {"with_the_dopant": {"fermi_level_below_the_valence_edge_eV": 0.28, "fermi_level_below_the_conduction_edge_eV": 1.891, "optical_mass_in_electron_masses": 0.437, "unscreened_plasma_energy_eV": 1.84}, "undoped_in_a_uniform_background": {"gap_change_eV": 0.028, "fermi_level_below_the_valence_edge_eV": 0.28, "optical_mass_in_electron_masses": 0.443, "unscreened_plasma_energy_eV": 1.83}, "undoped_with_rigid_bands": {"fermi_level_below_the_valence_edge_eV": 0.281, "optical_mass_in_electron_masses": 0.44, "unscreened_plasma_energy_eV": 1.83, "states_at_the_fermi_level_per_eV_cm3": 6.1e+21}}, "band_at_the_fermi_surface": {"slope_over_the_undoped_band's": 1.01, "at_each_pair_of_k_points": [1.01, 1.01, 1.01, 1.01], "with_only_the_seven_nearest_put_down_to_the_array": 1.01, "with_the_array's_own_slowing": 0.99, "weight_kept_percent": 96, "on_the_dopant_percent": 1.9, "mostly_in_its_shell": "p", "on_the_replaced_atom_when_undoped_percent": 1.0}, "scattering_potential_for_holes_eV_ang3": 39.0}, "agreement": "The methods agree on the number of free carriers. At the undoped lattice the gap narrows in HSE06, r²SCAN, TASK and LAK. Against the rigid bands', the optical mass changes by no more than 8% in HSE06, r²SCAN, TASK and LAK."}, "run_times": ["PBEsol relaxation of a doped cell in VASP, 6 runs (64 atoms): 229 to 429 s each on 8 vCPUs (AMD EPYC).", "r²SCAN relaxation of a doped cell in VASP (64 atoms): 355 s on 16 vCPUs (AMD EPYC).", "r²SCAN relaxation of a doped cell in VASP (64 atoms): 1,656 s on 32 vCPUs (AMD EPYC).", "r²SCAN relaxation of a doped cell in VASP (32 atoms): 400 s on 8 vCPUs (AMD EPYC).", "r²SCAN bands of the doped cell in VASP (32 atoms): 304 s on 16 vCPUs (Intel Xeon).", "r²SCAN stress of the doped cell in VASP (32 atoms): 629 s on 8 vCPUs (AMD EPYC).", "r²SCAN stress of the undoped cell in VASP (32 atoms): 611 s on 8 vCPUs (AMD EPYC).", "r²SCAN bands of the undoped cell in VASP (32 atoms): 302 s on 16 vCPUs (AMD EPYC).", "r²SCAN bands of the undoped cell with carriers in a uniform background in VASP (32 atoms): 329 s on 16 vCPUs (AMD EPYC).", "TASK bands of the doped cell in VASP (32 atoms): 360 s on 16 vCPUs (Intel Xeon).", "TASK bands of the undoped cell in VASP (32 atoms): 342 s on 16 vCPUs (AMD EPYC).", "TASK bands of the undoped cell with carriers in a uniform background in VASP (32 atoms): 441 s on 16 vCPUs (Intel Xeon).", "LAK bands of the doped cell in VASP (32 atoms): 321 s on 16 vCPUs (AMD EPYC).", "LAK bands of the undoped cell in VASP (32 atoms): 351 s on 16 vCPUs (AMD EPYC).", "LAK bands of the undoped cell with carriers in a uniform background in VASP (32 atoms): 419 s on 16 vCPUs (AMD EPYC).", "HSE06 bands of the doped cell in VASP (32 atoms): 822 s on 16 vCPUs (AMD EPYC).", "HSE06 bands of the undoped cell in VASP (32 atoms): 837 s on 16 vCPUs (AMD EPYC).", "HSE06 bands of the undoped cell with carriers in a uniform background in VASP (32 atoms): 1,034 s on 16 vCPUs (Intel Xeon)."]}